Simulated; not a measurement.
{"property": "adsorption energy", "adsorbate": "BuNH2", "adsorbate_name": "butylamine", "adsorbate_formula": "C4H11N", "surface": "Ru(0001), with a full layer of H in fcc hollows", "series": ["Adsorption of ammonia and the primary amines, RNH2, on Ru(0001), with a full layer of H in fcc hollows, changing the group R", "Adsorption of butyl compounds, BuX, on Ru(0001), with a full layer of H in fcc hollows, changing the head group X", "Adsorption of BuNH2 on Ru(0001), changing how the surface is ended"], "definition": "The energy of the slab with one adsorbate, less those of the relaxed clean slab and the free adsorbate, so that a negative one means binding. It has no zero-point, thermal or spin–orbit term.", "method": "Plane-wave PAW DFT, with a dipole correction and Gaussian smearing of 0.2 eV, extrapolated to none. r²SCAN+rVV10 relaxed the slabs at a cutoff of 570 eV with a shifted 2×2 mesh, and their energies are single points with a shifted 3×3 mesh. rev-vdW-DF2 and vdW-DF2 each relaxed the lowest structure and its references again, with no search of its own (so a looser form may be lower in it) and with the slab scaled to its own lattice, at 510 eV (570 for vdW-DF2). The free adsorbate is in a box, at Γ with 0.01 eV of smearing, relaxed from a conformer that the learned potential OrbMol chose. The DFT code's cutoffs are the middle of a smooth edge, and its single points have its search for lower electronic states. The slab's runs have no spin.", "slab": "The slab was cut from the bulk crystal, with 4 atomic layers. The lowest 2 are held at the bulk's places. Its cell has 64 Ru and 16 H, and one adsorbate on one side, which is 0.99 per nm².", "search": "The learned potential PET-MAD with D3 and another learned potential proposed poses from 240 starts and 48 further moves. DFT took a few steps in 10 trials, and went on to relax 5. The search was for the whole molecule, and didn't look for its reactions, whose products may lie much lower. Starts were put in contact, so a barrier may lie between the gas and a structure here.", "known_errors": "This sort of face wasn't checked against measurements. On others r²SCAN+rVV10 mostly bound small adsorbates too strongly, with mean errors of 23% for atoms, radicals and CO on bare metals, 31% for other molecules there and 41% on bare conducting compounds. Against the RPA on its own structures, on Cu, Ru, Mo and TiN, r²SCAN+rVV10 bound molecules more strongly by 0.42 eV on average (44%, in 38 cases), and atoms and radicals by 0.45 eV (12%, in 17). rev-vdW-DF2 did so by 21% and 13%. In 70 random cases, two searches that were at least as thorough as this one differed by over 0.05 eV in five (by up to 1.2 eV, or about 50%), and in a sixth only one of them found a minimum with the molecule whole. So a lower structure is missed in a few per cent or more. In 25 cases, 1.3 to 2 times the area moved the energy by 0.02 eV on average (1%), and 0.19 at most. On ten metallic faces two more held layers moved CO's and O's energies by 0.06 eV on average (2%), and by 0.13 at most.", "adsorption_energy_eV": {"r²SCAN+rVV10": -0.77, "rev-vdW-DF2": -0.66, "vdW-DF2": -0.5}, "agreement": "The 3 functionals agree on the sign. They span 0.27 eV, or 35% of r²SCAN+rVV10's value.", "log10_of_the_desorption_rate_per_s": {"about": "Only an estimate, which takes the binding energy for the barrier. Its prefactor of 1e16 per second is assumed, and could be off by two or three powers of ten. Each 0.1 eV of error in the energy is about another, and r²SCAN+rVV10 mostly binds too strongly, so the true rate is probably higher, and may lie outside the range. A reaction may come first.", "150 °C": {"r²SCAN+rVV10": 7, "range_over_the_functionals": [7, 10]}, "300 °C": {"r²SCAN+rVV10": 9, "range_over_the_functionals": [9, 12]}}, "in_r²SCAN+rVV10": {"geometry": {"about": "A bond here is a distance within 0.4 Å of the sum of two covalent radii, or 0.3 Å with H.", "binding": "Its N is bonded to 1 Ru of the surface.", "bonds_to_the_surface": {"adsorbate N (which had bonds to 1 C and 2 H) to surface Ru (which had 3 H among its neighbours)": {"ang": [2.41], "bond_index_ICOBI": [0.24]}}, "height_of_its_lowest_N_over_the_outermost_Ru_ang": 2.54, "its_most_changed_bonds_free_and_adsorbed_ang": {"C–N": [[1.461, 1.479]]}, "angles_free_and_adsorbed_deg": {"at its bonded N": [[106.0, 109.8, 109.9], [106.5, 109.6, 110.3]]}, "largest_move_in_the_slab_but_for_H_ang": {"Ru": 0.13}, "shortest_distance_to_its_periodic_images_ang": 5.55}, "parts_of_the_energy_eV": {"straining_the_slab": 0.25, "straining_the_adsorbate": 0.08, "between_its_periodic_images_without_the_slab": 0.0, "joining_the_two_in_those_shapes": -1.1}, "rVV10's_term_within_the_whole_eV": -0.5, "bader_charges_e": {"net_on_the_adsorbate's_atoms": 0.14, "at_its_closest_bonds_before_and_after": {"adsorbate N (which had bonds to 1 C and 2 H)": [-1.04, -1.04], "surface Ru (which had 3 H among its neighbours)": [0.21, 0.33]}}, "dipole_of_the_free_adsorbate_debye": 1.37, "work_function_clean_and_covered_eV": [5.08, 4.02], "d_band_centre_of_the_clean_site_from_the_fermi_level_eV": {"Ru": -1.82}, "other_relaxed_structures": [{"binding": "No atom of it is within bonding distance of the surface, and it has no ordinary hydrogen bond.", "energy_from_the_same_zero_eV": -0.6}, {"binding": "It has become C4H12N (with H from the slab, with no bond to the surface). Within the slab 3 Ru–H bonds opened.", "energy_from_the_same_zero_eV": -0.58}], "structure": {"about": "In Å, from the slab's nearest atom, with z along the outward normal.", "cell_ang": [[10.788, 0.0, 0.0], [-5.394, 9.343, 0.0], [0.0, 0.0, 28.0]], "adsorbate": ["C 3.61 -3.48 3.21", "C 2.36 -2.65 2.98", "C 1.15 -3.52 2.65", "C -0.16 -2.78 2.50", "N -0.08 -1.64 1.55", "H 3.49 -4.16 4.05", "H 3.83 -4.09 2.32", "H 4.48 -2.85 3.40", "H 2.15 -2.03 3.86", "H 2.55 -1.96 2.15", "H 1.01 -4.26 3.45", "H 1.36 -4.09 1.74", "H -0.94 -3.45 2.13", "H -0.49 -2.39 3.47", "H -0.91 -1.06 1.64", "H 0.71 -1.05 1.77"], "nearest_atoms_of_the_slab": ["H 0.00 0.00 0.00", "H 1.45 -2.62 -0.02", "H -1.51 -2.67 0.01", "H 2.71 -4.92 0.03", "H -0.03 -4.90 0.04", "Ru -0.01 -1.79 -0.86", "H -2.67 -0.25 0.06", "H 4.05 -2.58 0.04", "H 2.66 -0.25 0.06", "Ru 1.35 -4.15 -1.00", "H 5.39 -4.91 0.05", "H -2.71 -4.92 0.04", "Ru -1.37 0.55 -1.00", "Ru 2.71 -1.79 -1.00", "Ru -1.36 -4.14 -0.99", "Ru 1.36 0.56 -0.99", "Ru -2.72 -1.79 -0.99", "Ru 4.04 -4.13 -0.99", "H 1.34 -7.24 0.04", "H -1.37 2.10 0.04", "H 1.35 2.10 0.04", "H -4.06 -2.56 0.04", "Ru 2.68 -6.46 -1.00", "Ru -0.01 -6.46 -1.00"]}}, "as_the_other_functionals_relaxed_it": {"rev-vdW-DF2": {"lattice_longer_by_percent": 0.5, "bond_from_its_N_to_Ru_ang": 2.45}, "vdW-DF2": {"lattice_longer_by_percent": 3.6, "binding": "Its N is near enough to the surface's Ru for a long or partial bond.", "distance_from_its_N_to_Ru_ang": 2.8}}, "orbital_levels_from_the_vacuum_eV": {"about": "An empty level within 1.2 eV of the vacuum is left out.", "r²SCAN+rVV10": {"free_adsorbate": {"highest_filled": -5.62}}}, "runs_below": "They are those on the slab with its adsorbate, and any that ran out of memory. The references' had like inputs, and are left out with their warnings. The first steps were stopped after six on purpose, which the DFT code can call a failure.", "run_times": ["relaxations with a learned potential, and not DFT (96 atoms): 29 s on one shared H100.", "search for poses with the learned potential PET-MAD-S 1.6.0 and D3 (96 atoms): 727 s on 16 vCPUs (Intel Xeon).", "r²SCAN+rVV10 first steps from several poses in the DFT code, 3 runs (96 atoms): 818 to 2,870 s each on 8 vCPUs (AMD EPYC, Intel Xeon).", "r²SCAN+rVV10 relaxation, 5 runs (96 atoms): 81 to 1,279 s each on 8 vCPUs (AMD EPYC, Intel Xeon).", "r²SCAN+rVV10 single point, 4 runs (96 atoms): 323 to 880 s each on 8 vCPUs (AMD EPYC, Intel Xeon).", "rev-vdW-DF2 relaxation (96 atoms): 512 s on 8 vCPUs (Intel Xeon).", "rev-vdW-DF2 single point (96 atoms): 210 s on 8 vCPUs (Intel Xeon).", "vdW-DF2 relaxation (96 atoms): 870 s on 8 vCPUs (AMD EPYC).", "vdW-DF2 single point (96 atoms): 118 s on 8 vCPUs (AMD EPYC)."]}